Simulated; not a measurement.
{"material": "amorphous PrYO₃ on 4H-SiC", "family": "amorphous insulators on GaN and silicon carbide", "design": {"channel": "4H-SiC", "host": "Y", "guest": "Pr", "share": 0.5, "nitrogen": 0}, "what": "one cell of amorphous PrYO₃", "formula": "Pr19Y19O57", "method": "Quenched from the melt with the learned potential PET-MAD, which also gave the vibrations, and relaxed with its cell in r²SCAN (our DFT code). The gap with vibrations is from one snapshot, so its difference from the gap at rest is noisy. A gap is at Γ. It passes over one filled level for every 20 anions, and up to as many empty ones that are spread over fewer than ten atoms. The optical permittivity is from r²SCAN in VASP.", "check_against_measurements": {"summary": "Barriers for holes were compared with 18 photoemission values from three groups, mostly of simple oxides on GaN. A change of insulator within one group's values was 0.63 eV off, against 1.03 eV for predicting no change, but among the metal oxides alone it was hardly better than predicting no change. Barriers for electrons failed the same check (1.6 eV off, no better than no change), and oxynitrides, the interface's own dipole and the other properties are unchecked.", "properties": {"barrier for holes": {"bar": "missed, with an error in a change of 0.63 eV, where 0.5 was allowed and predicting no change gives 1.03", "least_change_taken_as_resolved": "0.65 eV"}}, "failed": {"barrier for electrons": "an error in a change of 1.63 eV, against a bar of 0.50 and 1.60 for predicting no change"}}, "known_limit": "Against 12 measured cases on GaN and SiC, ten of this method's conduction edges were within about 0.8 eV, as often high as low. MgO's was about 3 eV too low, and that of an oxide of Al and Ti 1.5 eV too high. So a change in the barrier for electrons between insulators was no better than predicting none. Where our DFT code holds a lanthanide's 4f shell in the core, it uses pslibrary's PAW files with an added f projector. That projector was set by agreement with VASP, so a repeat in VASP isn't wholly independent.", "caveats": ["The learned potential treated Pr as La. DFT has Pr with its 4f shell in the core, so the edges leave out any 4f levels.", "By our own rule, a cell is partly crystallised if its cations' strongest Bragg peak is over half a perfect crystal's. Glassy ones have 0.15 to 0.4 of it, and some lie between.", "The hybrid's gaps of these glasses can miss those of real films by about 2 eV either way. Silica's is 9.9 eV against a measured 8.9 (Afanas'ev and Stesmans, 2000), and MgO's barriers on GaN are 2.3 eV for holes and 0.1 for electrons, against a measured 1.2 and 2.8 (Supardan and colleagues, 2019)."], "quench_ps": 13.8, "partly_crystallised": false, "density_g_cm3": 5.422, "optical_permittivity_zz": 3.814, "gap_ev": {"r2scan": 3.799, "hse06": 4.772, "dielectric_dependent_pbe0": 5.611, "dielectric_dependent_pbe0_with_vibrations": 5.416}, "cations": {"Pr": {"anions_around": 6.316, "median_bond_angstrom": 2.446}, "Y": {"anions_around": 5.632, "median_bond_angstrom": 2.263}}, "largest_force_left_ev_angstrom": 0.056, "structure_from_learned_potential": {"lattice_angstrom": [[11.902, 0.0, 0.0], [0.0, 11.902, 0.0], [0.0, 0.0, 11.902]], "sites_fractional": [["O", 0.6934, 0.2524, 0.8161], ["O", 0.6686, 0.7, 0.493], ["Y", 0.4955, 0.5434, 0.6894], ["Pr", 0.4567, 0.281, 0.5291], ["Pr", 0.4608, 0.978, 0.3626], ["O", 0.992, 0.8531, 0.3261], ["Y", 0.9721, 0.237, 0.5641], ["O", 0.7802, 0.2881, 0.1922], ["Pr", 0.7399, 0.0799, 0.4745], ["Y", 0.9823, 0.4954, 0.4772], ["Y", 0.9466, 0.7695, 0.1669], ["Pr", 0.8248, 0.7925, 0.4307], ["O", 0.112, 0.1311, 0.61], ["O", 0.1498, 0.8451, 0.5588], ["Pr", 0.9595, 0.524, 0.9057], ["Y", 0.7234, 0.7016, 0.9007], ["Y", 0.212, 0.2716, 0.6714], ["O", 0.3016, 0.8121, 0.0515], ["O", 0.9492, 0.3597, 0.0186], ["O", 0.2753, 0.9156, 0.3068], ["O", 0.4035, 0.5829, 0.1918], ["Y", 0.4597, 0.0296, 0.7069], ["Pr", 0.4986, 0.2838, 0.8383], ["O", 0.4634, 0.0868, 0.8914], ["O", 0.3492, 0.3649, 0.386], ["Pr", 0.5487, 0.6177, 0.3658], ["O", 0.9533, 0.4444, 0.2956], ["O", 0.1067, 0.3745, 0.5461], ["Y", 0.1223, 0.7383, 0.4035], ["O", 0.8675, 0.3932, 0.5828], ["O", 0.0261, 0.1129, 0.065], ["Pr", 0.1336, 0.2776, 0.0074], ["Pr", 0.1554, 0.0238, 0.459], ["Y", 0.1568, 0.7117, 0.0107], ["Y", 0.6237, 0.8125, 0.6334], ["O", 0.1357, 0.5536, 0.3869], ["Pr", 0.455, 0.8673, 0.9297], ["O", 0.6061, 0.117, 0.629], ["O", 0.9759, 0.6061, 0.0868], ["Y", 0.3349, 0.7467, 0.2302], ["Y", 0.2893, 0.5089, 0.488], ["Pr", 0.5141, 0.5338, 0.0538], ["Y", 0.4626, 0.1287, 0.0707], ["O", 0.1461, 0.3478, 0.8235], ["O", 0.647, 0.2668, 0.4555], ["O", 0.1505, 0.3332, 0.1955], ["O", 0.2823, 0.1533, 0.0935], ["O", 0.6094, 0.9205, 0.7874], ["O", 0.3316, 0.6326, 0.6734], ["O", 0.1463, 0.7035, 0.2071], ["O", 0.311, 0.6975, 0.4285], ["O", 0.6774, 0.9577, 0.3374], ["O", 0.5609, 0.2923, 0.0461], ["Y", 0.3209, 0.7954, 0.6037], ["Pr", 0.6063, 0.303, 0.2664], ["O", 0.4357, 0.4812, 0.87], ["O", 0.8751, 0.6685, 0.8035], ["Y", 0.7467, 0.0468, 0.7672], ["O", 0.4795, 0.5157, 0.5062], ["O", 0.7737, 0.91, 0.5863], ["O", 0.5581, 0.3743, 0.6782], ["O", 0.9063, 0.9355, 0.8014], ["Y", 0.9202, 0.9741, 0.9745], ["O", 0.6075, 0.6745, 0.7564], ["O", 0.3774, 0.1941, 0.6957], ["O", 0.4731, 0.8979, 0.5549], ["O", 0.5039, 0.7944, 0.2873], ["O", 0.9183, 0.1584, 0.4119], ["O", 0.8149, 0.8322, 0.0421], ["O", 0.4664, 0.1639, 0.2576], ["O", 0.9711, 0.6791, 0.5146], ["O", 0.625, 0.4923, 0.2242], ["O", 0.0549, 0.8634, 0.0455], ["O", 0.1329, 0.1179, 0.2915], ["Pr", 0.1756, 0.9904, 0.1452], ["Pr", 0.2478, 0.52, 0.8143], ["O", 0.1764, 0.5188, 0.0112], ["O", 0.3294, 0.1197, 0.4466], ["O", 0.575, 0.7222, 0.0188], ["Pr", 0.6546, 0.851, 0.167], ["O", 0.3229, 0.4137, 0.6479], ["Pr", 0.8129, 0.5091, 0.1714], ["Pr", 0.9918, 0.7863, 0.7113], ["Y", 0.7187, 0.3039, 0.6385], ["Pr", 0.971, 0.2367, 0.2441], ["O", 0.7564, 0.5351, 0.9791], ["O", 0.5083, 0.9596, 0.1048], ["O", 0.3544, 0.885, 0.7631], ["O", 0.8333, 0.1557, 0.6431], ["Pr", 0.7694, 0.2655, 0.9915], ["O", 0.7775, 0.0823, 0.9529], ["O", 0.7918, 0.6997, 0.2527], ["Y", 0.2859, 0.2284, 0.2854], ["Y", 0.1133, 0.5127, 0.2038], ["O", 0.1067, 0.6702, 0.8342]]}, "structure_after_r2scan": {"lattice_angstrom": [[12.098, 0.155, 0.263], [0.155, 11.823, -0.339], [0.263, -0.339, 11.319]], "sites_fractional": [["O", 0.6723, 0.2394, 0.8097], ["O", 0.6599, 0.6928, 0.5337], ["Y", 0.5487, 0.5832, 0.6562], ["Pr", 0.4639, 0.2991, 0.5412], ["Pr", 0.4256, 0.0082, 0.38], ["O", 0.9984, 0.8397, 0.3553], ["Y", 0.9527, 0.2145, 0.5538], ["O", 0.7817, 0.2897, 0.1908], ["Pr", 0.721, 0.0782, 0.434], ["Y", 0.0036, 0.4711, 0.4762], ["Y", 0.9137, 0.7925, 0.1847], ["Pr", 0.8311, 0.7821, 0.4556], ["O", 0.0808, 0.1208, 0.6291], ["O", 0.1385, 0.8337, 0.5745], ["Pr", 0.9923, 0.5003, 0.8924], ["Y", 0.7383, 0.6933, 0.9198], ["Y", 0.2013, 0.2584, 0.6321], ["O", 0.3023, 0.8042, 0.0518], ["O", 0.9468, 0.3619, 0.0217], ["O", 0.2489, 0.9008, 0.3243], ["O", 0.4222, 0.5829, 0.2384], ["Y", 0.4215, 0.046, 0.6898], ["Pr", 0.4863, 0.3007, 0.8612], ["O", 0.3456, 0.1993, 0.971], ["O", 0.3985, 0.3277, 0.3476], ["Pr", 0.5852, 0.65, 0.3502], ["O", 0.9593, 0.4349, 0.295], ["O", 0.0998, 0.3069, 0.476], ["Y", 0.128, 0.7177, 0.4074], ["O", 0.8885, 0.3879, 0.6073], ["O", 0.058, 0.111, 0.037], ["Pr", 0.1644, 0.2687, 0.9753], ["Pr", 0.1146, 0.9982, 0.4565], ["Y", 0.1505, 0.7073, 0.0197], ["Y", 0.6015, 0.8464, 0.6366], ["O", 0.1545, 0.5261, 0.3803], ["Pr", 0.4543, 0.8309, 0.9098], ["O", 0.525, 0.1031, 0.5324], ["O", 0.973, 0.6204, 0.0914], ["Y", 0.3437, 0.7518, 0.2365], ["Y", 0.338, 0.5115, 0.4127], ["Pr", 0.533, 0.5326, 0.0643], ["Y", 0.4641, 0.1379, 0.0975], ["O", 0.1332, 0.3642, 0.7932], ["O", 0.6577, 0.2859, 0.4699], ["O", 0.1548, 0.3188, 0.178], ["O", 0.3341, 0.1016, 0.2194], ["O", 0.5719, 0.9877, 0.7715], ["O", 0.3901, 0.6581, 0.7128], ["O", 0.1725, 0.678, 0.2091], ["O", 0.3089, 0.6966, 0.4401], ["O", 0.7753, 0.9116, 0.3054], ["O", 0.5644, 0.2985, 0.0594], ["Y", 0.3082, 0.7915, 0.6225], ["Pr", 0.6065, 0.3124, 0.2781], ["O", 0.4211, 0.48, 0.908], ["O", 0.8855, 0.6414, 0.8124], ["Y", 0.7458, 0.0515, 0.7649], ["O", 0.5064, 0.5202, 0.4794], ["O", 0.7438, 0.9301, 0.5767], ["O", 0.559, 0.4066, 0.6921], ["O", 0.9007, 0.9221, 0.7892], ["Y", 0.9313, 0.9773, 0.9655], ["O", 0.6122, 0.7284, 0.786], ["O", 0.3688, 0.2268, 0.7135], ["O", 0.4432, 0.8916, 0.5572], ["O", 0.5056, 0.8286, 0.2896], ["O", 0.8983, 0.1459, 0.3898], ["O", 0.8069, 0.8403, 0.0381], ["O", 0.5785, 0.0934, 0.2586], ["O", 0.9789, 0.6586, 0.5257], ["O", 0.6397, 0.4937, 0.2301], ["O", 0.0469, 0.8624, 0.0636], ["O", 0.1105, 0.1043, 0.2886], ["Pr", 0.19, 0.9902, 0.1387], ["Pr", 0.2737, 0.5149, 0.7886], ["O", 0.1665, 0.5069, 0.9959], ["O", 0.2827, 0.1312, 0.4843], ["O", 0.5799, 0.7224, 0.0433], ["Pr", 0.6401, 0.9002, 0.1576], ["O", 0.2967, 0.4229, 0.5902], ["Pr", 0.8246, 0.5028, 0.172], ["Pr", 0.0016, 0.7605, 0.7147], ["Y", 0.7224, 0.3252, 0.6445], ["Pr", 0.9694, 0.2313, 0.2203], ["O", 0.7308, 0.5146, 0.9824], ["O", 0.5115, 0.9737, 0.031], ["O", 0.3355, 0.9113, 0.7772], ["O", 0.7954, 0.1549, 0.6214], ["Pr", 0.7624, 0.2834, 0.9869], ["O", 0.7988, 0.0954, 0.9498], ["O", 0.7899, 0.6763, 0.2836], ["Y", 0.2371, 0.2371, 0.3279], ["Y", 0.1081, 0.5011, 0.1885], ["O", 0.1327, 0.6632, 0.8198]]}, "run_times": ["r²SCAN and HSE06 on the channel's crystal in our DFT code (8 atoms): 8 s on 16 vCPUs (Intel Xeon).", "melt, quench and vibrations of the glass with PET-MAD, 6 runs (95 atoms): 1,879 to 1,915 s each on 4 vCPUs (AMD EPYC).", "r²SCAN relaxation of the glass in our DFT code, 6 runs (95 atoms): 164 to 748 s each on 16 vCPUs (AMD EPYC, Intel Xeon).", "levels of the glass in our DFT code, once with HSE06 and twice with dielectric-dependent PBE0, 6 runs (95 atoms): 259 to 414 s each on 16 vCPUs (AMD EPYC).", "melt and quench of the insulator on the channel with PET-MAD, 10 runs (270 atoms): 901 to 5,745 s each on 16 vCPUs (AMD EPYC, Intel Xeon).", "r²SCAN relaxation of the stack in our DFT code, 10 runs (366 atoms): 202 to 767 s each on 16 vCPUs (AMD EPYC, Intel Xeon)."]}